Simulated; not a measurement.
{"formula": "YFe4Si2", "space_group": "Pnnm", "property": "orbital make-up of the electronic states", "method": {"name": "r²SCAN, with Löwdin's projections of the states", "program": "our DFT code", "known_error": "In our tests on 61 crystals, our DFT code and VASP agreed within 0.05 eV on a centre and 1 point on a share nine times in ten, but another choice of orbitals often changes a share by 10 to 60% of itself, and typically moves a centre by 0.1 eV, or by 0.3 for an early metal's d and 0.7 for a metal's p."}, "notes": ["Our DFT code projects the states on free atoms' orbitals, made orthogonal by Löwdin's method, and our own script averages over energy, so counts and shares are approximate.", "A shell's centre is the mean energy of the middle 80% of its filled states, over all its element's atoms, and its marks are the means around their 10% and 90% points. Its count includes its share of the bonds, so a formally empty shell has one too.", "Energies are from the Fermi level, and states are counted down to −12 eV, or −17 for Y 4d and Si 3p. A shell may have gaps between its marks, so its centre is a mean and needn't be a level. Weight in a distant band can pull a mark far out, and the centre too.", "Densities of states are of both spins, and are converged to about 5%, except beside narrow peaks and in dips. Those at the Fermi level are averaged over about 0.1 eV, so beside a steep edge they take in its tail.", "The rest of the states lies in shells that aren't named, such as most elements' outer s, or in no orbital, as between the atoms. Most metals' empty p shells aren't projected on, so their neighbours' counts and shares take in part of that weight.", "The d shell of Y is wide enough to take in part of the neighbours' states, so its weight in the filled states and at the Fermi level can be too high.", "The remaining notes are on the crystal's structure and ground state.", "r²SCAN puts the magnetic metals Cr, Fe and Co too low in energy beside many of their compounds, so one that has been made can seem unstable, most of all where that element is among its competing phases.", "r²SCAN can give a metal moments that are too large, or that the real one lacks, and can choose the wrong order."], "structure": {"cell": {"a": 6.529, "b": 7.627, "c": 4.002}, "sites": [["Y", "2a", 0, 0, 0], ["Fe", "4g", 0.1472, 0.3772, 0], ["Fe", "4g", 0.4433, 0.1519, 0], ["Si", "4g", 0.2451, 0.6845, 0]], "relaxed_in": "r²SCAN", "starting_structure": "a calculated one from the Materials Project"}, "values": {"filled_shells": {"Y 4d": {"electrons_per_atom": 2.4, "centre_eV": -2.65, "lower_mark_eV": -7.5, "upper_mark_eV": -0.5}, "Fe 3d": {"electrons_per_atom": 6.8, "centre_eV": -2.44, "lower_mark_eV": -4.4, "upper_mark_eV": -0.8}, "Si 3p": {"electrons_per_atom": 3.2, "centre_eV": -3.51, "lower_mark_eV": -5.6, "upper_mark_eV": -1.0}}, "states_at_the_fermi_level_per_eV_per_atom": 0.42, "mean_states_per_eV_per_atom_in_ranges_from_the_fermi_level": {"−1.5 to 0 eV": 1.0, "−0.3 to 0 eV": 0.55, "0 to 0.3 eV": 0.4, "0 to 1.5 eV": 0.55}, "shares_at_the_fermi_level_percent": {"Fe 3d": 57, "Si 3p": 19, "Y 4d": 14, "the rest": 10}, "states_at_the_fermi_level_per_eV_per_atom_of_its_element": {"Y 4d": 0.42, "Fe 3d": 0.41, "Si 3p": 0.28}}, "ground_state": {"method": "r²SCAN", "program": "our DFT code", "energy_above_hull_meV_per_atom": 31, "magnetic_order": "ferromagnetic", "kind_of_order_is_decided_in_this_method": false}, "notes_on_the_results": {"notes": ["Within 1.5 eV of the Fermi level the density of states, per eV and atom and averaged over about 0.1 eV, is highest (1.44) at −0.95 eV. Within 1.5 eV of the Fermi level it is lowest (0.36) at +0.10 eV.", "The remaining notes are on the crystal's structure and ground state.", "The crystal's relaxation began in space group P4_2/mnm with 14 atoms in the primitive cell, and didn't keep that symmetry."]}, "run_times": {"this_property": ["Our DFT code, r²SCAN single point with density of states (14 atoms, 270 k-points, 1,440-point k-mesh for the density of states, spin-polarised): 53 s on 16 vCPUs (AMD EPYC)."]}}